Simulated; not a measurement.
{"formula": "RbIO2F2", "space_group": "Pca2_1", "property": "elastic stiffness", "method": {"name": "r²SCAN, from the stresses under strains of about 1% with the atoms relaxed, at 0 K", "program": "dft", "known_error": "In our tests of r²SCAN on semiconductors and insulators without moments, the bulk modulus was typically 6% from the measured one (167 crystals), and the shear modulus 4%, mostly too high (57)."}, "notes": ["The constants are the independent ones, in Voigt's notation, with x along a and y in the plane of a and b.", "The first three moduli are a polycrystal's, as Hill's means of Reuss's and Voigt's bounds, and they give the sound speeds and the Debye temperature. The hydrostatic bulk modulus is a single crystal's, in the limit of zero pressure. The minimum conductivity is Cahill's estimate of what vibrations alone would carry in the same solid fully disordered, at high temperature, and isn't the crystal's.", "An elastically stable crystal can still have unstable vibrations.", "The values leave out spin–orbit coupling.", "The remaining notes are on the crystal's structure and ground state.", "The gap of a halide in r²SCAN is typically 25 to 35% too narrow, by our tests.", "With spin–orbit coupling a gap in r²SCAN is usually too narrow, so it needn't be nearer the real one than the gap without."], "structure": {"cell": {"a": 8.529, "b": 6.189, "c": 8.615}, "sites": [["Rb", "4a", 0.2096, 0.0343, 0], ["I", "4a", 0.0046, 0.4452, 0.2792], ["O", "4a", 0.034, 0.6335, 0.9747], ["O", "4a", 0.2028, 0.3569, 0.2571], ["F", "4a", 0.0692, 0.852, 0.7052], ["F", "4a", 0.0725, 0.7412, 0.3491]], "relaxed_in": "r²SCAN", "starting_structure": "a calculated one from the Materials Project"}, "values": {"bulk_modulus_GPa": 21.7, "shear_modulus_GPa": 8.8, "young_modulus_GPa": 23.2, "poisson_ratio": 0.32, "elastically_stable": true, "elastic_constants_GPa": {"C11": 34.9, "C12": 17.4, "C13": 9.3, "C22": 31.1, "C23": 21.0, "C33": 34.8, "C44": 11.8, "C55": 7.2, "C66": 10.1}, "density_g_per_cm3": 4.12, "hydrostatic_bulk_modulus_GPa": 21.5, "bulk_modulus_bounds_GPa": [21.5, 21.8], "shear_modulus_bounds_GPa": [8.2, 9.4], "universal_anisotropy_index": 0.72, "bulk_over_shear_modulus": 2.47, "young_moduli_along_x_y_z_GPa": [24.9, 14.1, 20.4], "linear_compressibilities_along_x_y_z_per_TPa": [19.3, 9.2, 18.0], "longitudinal_sound_speed_km_per_s": 2.84, "transverse_sound_speed_km_per_s": 1.46, "mean_sound_speed_km_per_s": 1.63, "debye_temperature_K": 182, "minimum_lattice_thermal_conductivity_W_per_m_K": 0.45}, "ground_state": {"method": "r²SCAN", "program": "dft", "energy_above_hull_meV_per_atom": 0, "magnetic_order": "none"}, "run_times": {"this_property": ["r²SCAN relaxation in a fixed cell for the elastic constants, 7 runs (24 atoms, 54 k-points): from 18 s (4 steps) to 42 s (6 steps) on 16 vCPUs (AMD EPYC), summing to 3.8 min."]}}